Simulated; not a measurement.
{"formula": "C6H2Cl3I", "space_group": "P2_1/c", "property": "Bader charges", "method": {"name": "r²SCAN+rVV10, with Bader's analysis of the density", "program": "our DFT code", "known_error": "In our tests on over 100 crystals, our DFT code's and VASP's mean charges of an element differed by 0.01 e in the median, and by about 0.3 e at most, in perchlorates, where our DFT code's match a calculation with all the electrons."}, "notes": ["Sites are numbered by element in the order of the structure's list, and are given only where an element's atoms differ by 0.05 e or more.", "A Bader charge is not an oxidation state: in a salt it's usually smaller, and in an alloy it also counts how the atoms share the space.", "Our own script averages the atoms' charges, and gives any maximum of the density on a bond between two like atoms of a non-metal or metalloid to those atoms.", "The values leave out spin–orbit coupling.", "The remaining notes are on the crystal's structure and ground state.", "In a crystal of molecules, the gap in r²SCAN+rVV10 was typically 35 to 45% narrower than by G₀W₀ in our tests."], "values": {"mean_charges_e": {"C": 0.04, "H": 0.11, "I": 0.22, "Cl": -0.22}, "charges_of_unlike_sites_e": {"C1": 0.1, "C2": -0.18, "C3": 0.09, "C4": 0.06, "C5": 0.07, "C6": 0.06}, "mean_basin_volumes_Å3": {"C": 10.0, "H": 6.1, "I": 41.3, "Cl": 29.3}}, "structure": {"cell": {"a": 3.958, "b": 21.425, "c": 9.692, "beta": 100.82}, "sites": [["C", "4e", 0.0165, 0.0727, 0.2534], ["C", "4e", 0.0663, 0.132, 0.3147], ["C", "4e", 0.0931, 0.6828, 0.2623], ["C", "4e", 0.1844, 0.5643, 0.3792], ["C", "4e", 0.2972, 0.6754, 0.3946], ["C", "4e", 0.3394, 0.6158, 0.4509], ["H", "4e", 0.2189, 0.518, 0.4238], ["H", "4e", 0.4184, 0.7154, 0.4515], ["I", "4e", 0.3615, 0.144, 0.5143], ["Cl", "4e", 0.0402, 0.7423, 0.6965], ["Cl", "4e", 0.2026, 0.0074, 0.3389], ["Cl", "4e", 0.4101, 0.1052, 0.884]], "relaxed_in": "r²SCAN+rVV10", "starting_structure": "a measured one from the Crystallography Open Database"}, "ground_state": {"method": "r²SCAN+rVV10", "program": "our DFT code", "energy_above_hull_meV_per_atom": 237, "magnetic_order": "none"}, "run_times": {"this_property": ["Our DFT code, r²SCAN+rVV10 single point with Bader charges (48 atoms, 48 k-points): 51 s on 16 vCPUs (Intel Xeon)."]}}